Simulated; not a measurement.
{"formula": "CuC3N2H4Cl3", "space_group": "P-1", "property": "magnetic ground state among collinear orders", "method": {"name": "r²SCAN+rVV10", "program": "dft", "known_error": "On insulators without a U in our tests, it told rightly whether a magnet has a net moment or is an antiferromagnet in 124 of 135, missed measured ordered moments by 0.4 μB on average, and gave an order to 9 of 22 that really have none. Its competing phases and elements may have used any of our builds. Put on one zero, their energies agreed within 0.13 meV per atom in nine of ten, but about one magnetic run in fifty ended in another state."}, "notes": ["The moments are spins alone, and a site's is that within a sphere whose radius is about 0.4 of its atom's shortest bond.", "A label such as Cl1 counts that element's sites, in the structure's order.", "r²SCAN binds monovalent Cu in halides too weakly against divalent Cu and the metal, by 0.3 to 0.5 eV for each Cu atom in our tests against measurement. So it makes the real CuCl, CuBr and CuI unstable, and halides with less Cu too stable.", "Without a U, the gap in r²SCAN+rVV10 of a compound with moments on an open d shell can be several times too narrow."], "caution": "Some of these results are doubtful; see the notes after them.", "structure": {"cell": {"a": 3.779, "b": 9.146, "c": 10.671, "alpha": 113.25, "beta": 95.5, "gamma": 100.26}, "sites": [["Cu", "2i", 0.1837, 0.1029, 0.4054], ["C", "2i", 0.0055, 0.52, 0.1865], ["C", "2i", 0.0733, 0.5393, 0.9579], ["C", "2i", 0.3232, 0.6907, 0.0035], ["N", "2i", 0.1862, 0.5902, 0.778], ["N", "2i", 0.3834, 0.7169, 0.8924], ["H", "2i", 0.1814, 0.6317, 0.265], ["H", "2i", 0.1939, 0.5943, 0.6829], ["H", "2i", 0.4588, 0.7801, 0.1059], ["H", "2i", 0.55, 0.8139, 0.8829], ["Cl", "2i", 0.0783, 0.0404, 0.1771], ["Cl", "2i", 0.2688, 0.1238, 0.6308], ["Cl", "2i", 0.3103, 0.6927, 0.5372]], "relaxed_in": "r²SCAN+rVV10", "starting_structure": "a measured one from the Crystallography Open Database"}, "values": {"magnetic_order": "antiferromagnetic", "kind_of_order_is_decided_in_this_method": true, "net_moment_μB_per_formula_unit": 0.0, "site_moments_μB": {"Cu": [0.57, -0.57], "Cl1": [0.07, -0.07], "Cl3": [0.07, -0.07]}, "list_of_orders": [{"order": "the ground state's order (spins opposed in all of the Cu–Cu pairs at 3.46 Å, none at 3.78 Å, all at 6.63 Å and all at 8.05 Å)", "energy_meV_per_magnetic_atom": -12.1}, {"order": "spins opposed in all of the Cu–Cu pairs at 3.46 Å, all at 3.78 Å, none at 6.63 Å and all at 8.05 Å", "energy_meV_per_magnetic_atom": -12.0}, {"order": "spins opposed in all of the Cu–Cu pairs at 3.46 Å, none at 3.78 Å, none at 6.63 Å and all at 8.05 Å", "energy_meV_per_magnetic_atom": -9.9}, {"order": "spins opposed in all of the Cu–Cu pairs at 3.46 Å, all at 3.78 Å, all at 6.63 Å and all at 8.05 Å", "energy_meV_per_magnetic_atom": -9.7}, {"order": "parallel spins", "energy_meV_per_magnetic_atom": 0}]}, "ground_state": {"method": "r²SCAN+rVV10", "program": "dft", "energy_above_hull_meV_per_atom": 180}, "notes_on_the_results": {"notes": ["By their coarse meshes of k-points, the list's energies can be several meV off.", "Spins are opposed in all of the Cu–Cu pairs at 3.49 Å and in none at 3.78 Å. The spins form alternating (0 1 −1) layers, 3.2 to 4.9 Å apart.", "This is the lowest state found from 17 collinear starts. The list's distances and energies, per Cu, are from rougher runs with fewer k-points, on the structure relaxed from parallel spins. With the two compared states relaxed and with the full k-points, this state lies 13.2 meV per Cu below parallel spins. The list leaves out further states, from −7.7 up."]}}